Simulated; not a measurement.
{"formula": "NbPtSi", "space_group": "Pnma", "property": "orbital make-up of the electronic states", "method": {"name": "r²SCAN, with Löwdin's projections of the states", "program": "our DFT code", "known_error": "In our tests on 61 crystals, our DFT code and VASP agreed within 0.05 eV on a centre and 1 point on a share nine times in ten, but another choice of orbitals often changes a share by 10 to 60% of itself, and typically moves a centre by 0.1 eV, or by 0.3 for an early metal's d and 0.7 for a metal's p."}, "notes": ["Our DFT code projects the states on free atoms' orbitals, made orthogonal by Löwdin's method, and our own script averages over energy, so counts and shares are approximate.", "A shell's centre is the mean energy of the middle 80% of its filled states, over all its element's atoms, and its marks are the means around their 10% and 90% points. Its count includes its share of the bonds, so a formally empty shell has one too.", "Energies are from the Fermi level, and states are counted down to −12 eV, or −17 for Nb 4d and Si 3p. A shell may have gaps between its marks, so its centre is a mean and needn't be a level. Weight in a distant band can pull a mark far out, and the centre too.", "Densities of states are of both spins, and are converged to about 5%, except beside narrow peaks and in dips. Those at the Fermi level are averaged over about 0.1 eV, so beside a steep edge they take in its tail.", "The rest of the states lies in shells that aren't named, such as most elements' outer s, or in no orbital, as between the atoms. Most metals' empty p shells aren't projected on, so their neighbours' counts and shares take in part of that weight.", "These states are calculated without spin–orbit coupling, which would split Pt 5d."], "values": {"filled_shells": {"Nb 4d": {"electrons_per_atom": 4.4, "centre_eV": -2.83, "lower_mark_eV": -7.1, "upper_mark_eV": -0.5}, "Pt 5d": {"electrons_per_atom": 8.9, "centre_eV": -4.95, "lower_mark_eV": -7.1, "upper_mark_eV": -2.3}, "Si 3p": {"electrons_per_atom": 2.9, "centre_eV": -4.81, "lower_mark_eV": -7.5, "upper_mark_eV": -1.7}}, "states_at_the_fermi_level_per_eV_per_atom": 0.49, "mean_states_per_eV_per_atom_in_ranges_from_the_fermi_level": {"−1.5 to 0 eV": 0.48, "−0.3 to 0 eV": 0.44, "0 to 0.3 eV": 0.61, "0 to 1.5 eV": 0.65}, "shares_at_the_fermi_level_percent": {"Nb 4d": 61, "Pt 5d": 23, "Si 3p": 11, "the rest": 6}, "states_at_the_fermi_level_per_eV_per_atom_of_its_element": {"Nb 4d": 0.9, "Pt 5d": 0.34, "Si 3p": 0.16}}, "structure": {"cell": {"a": 6.465, "b": 3.819, "c": 7.383}, "sites": [["Nb", "4c", 0.0267, 0.25, 0.1639], ["Pt", "4c", 0.1514, 0.25, 0.5656], ["Si", "4c", 0.27, 0.25, 0.8737]], "relaxed_in": "r²SCAN", "starting_structure": "a measured one from the Crystallography Open Database"}, "ground_state": {"method": "r²SCAN", "program": "our DFT code", "energy_above_hull_meV_per_atom": 0, "magnetic_order": "none"}, "notes_on_the_results": {"notes": ["Within 1.5 eV of the Fermi level the density of states, per eV and atom and averaged over about 0.1 eV, is highest (0.95) at +1.30 eV. Within 1.5 eV of the Fermi level it is lowest (0.16) at −0.75 eV."]}, "run_times": {"this_property": ["Our DFT code, r²SCAN single point with density of states (12 atoms, 270 k-points, 1,530-point k-mesh for the density of states): 16 s on 16 vCPUs (AMD EPYC)."]}}